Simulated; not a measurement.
{"formula": "CuI", "space_group": "P-3m1", "property": "refractive index and optical absorption", "method": {"name": "r²SCAN with spin–orbit coupling, by independent particles, with the shift that would give HSE06's gap without the coupling, and without excitons, local fields or phonons", "program": "dft", "known_error": "In our tests it missed 15 measured gaps of compounds of Tl, Pb or Bi by 0.4 eV on average, mostly too low, and eight refractive indices were 4% too high."}, "notes": ["Each transition is smeared by 0.1 eV, which limits how well an onset is placed.", "Local fields would lower the index and the absorption most for light polarised perpendicular to its layers. In our tests on four layered semiconductors, that index less the one within the layers was 0.2 to 0.6 too high, so a large birefringence may be half the real one, and a small one many times too small or of the wrong sign.", "The onsets share the error of HSE06's gap. In our tests on 80 compounds of Cu or Ag, HSE06 missed the measured gap by 0.35 eV on average, and was usually too narrow.", "The remaining notes are on the crystal's structure and ground state.", "r²SCAN binds monovalent Cu in halides too weakly against divalent Cu and the metal, by 0.3 to 0.5 eV for each Cu atom in our tests against measurement. So it makes the real CuCl, CuBr and CuI unstable, and halides with less Cu too stable.", "r²SCAN+rVV10 puts Cu's and Ag's filled d levels too high, so such a compound's gap is typically 1 to 2 eV too narrow, and can close.", "With spin–orbit coupling a gap in r²SCAN+rVV10 is usually too narrow, so it needn't be nearer the real one than the gap without."], "values": {"refractive_index_at_long_wavelengths": 2.32, "electronic_permittivity": 5.39, "refractive_index_at_589_nm": 2.44, "refractive_index_at_589_nm_by_polarisation": {"across c": 2.41, "along c": 2.49}, "birefringence_at_long_wavelengths": 0.07, "birefringence_at_589_nm": 0.082, "abbe_number": null, "onset_of_direct_absorption_at_1_per_μm_eV": 2.94, "onset_above_band_gap_eV": 0.23, "onset_of_direct_absorption_at_10_per_μm_eV": 3.91, "direct_absorption_at_589_nm_per_μm": 0, "efficiency_of_an_ideal_solar_cell_0.5_μm_thick_by_direct_absorption_percent": 5.8}, "measured": ["Measured on CuI (F-43m): electronic permittivity 5.5 (optical dielectric constant).", "Measured on CuI (F-43m): electronic permittivity 4.84.", "Measured on CuI (zincblende, F-43m): electronic permittivity 5.5.", "Measured on CuI (F-43m): refractive index 2.346 (at 589.3 nm).", "Measured on CuI (F-43m): refractive index 2.346 (at 589 nm, 298 K).", "Measured on CuI (marshite, F-43m): refractive index 2.345 (at 589 nm).", "Measured on CuI (F-43m): refractive index 2.313 (at 671 nm).", "Measured on CuI (phase not stated): refractive index 2.346 (at 589 nm, cubic form).", "Measured on CuI (cubic, F-43m): refractive index 2.346 (at 589 nm)."], "structure": {"cell": {"a": 4.095, "c": 7.211}, "sites": [["Cu", "2d", "1/3", "2/3", 0.0927], ["I", "2d", "1/3", "2/3", 0.7356]], "relaxed_in": "r²SCAN+rVV10", "starting_structure": "a calculated one from the Open Quantum Materials Database"}, "ground_state": {"method": "r²SCAN+rVV10", "program": "dft", "energy_above_hull_meV_per_atom": 13, "magnetic_order": "none"}, "notes_on_the_results": {"notes": ["Every transition is moved up by 0.80 eV, which without the coupling would make the least direct gap 2.95 eV, as in HSE06. The coupling narrows r²SCAN's least direct gap by 0.23 eV, to 1.91 eV, which the shift makes 2.71 eV. It narrows r²SCAN's band gap by 0.23 eV, and the same change turns the 2.95 eV in HSE06 into 2.71 eV.", "Some polarisation reaches 1 per μm at 2.86 eV, and at 3.00 eV all of them do, a spread of 0.14 eV. By axis, it is first reached at 2.86 eV across c and 3.00 eV along c.", "Up to 10 eV, the mean ε₂, smoothed, has peaks of 7.1 at 6.2 eV and 11 at 7.9 eV.", "The mean index rises by 0.1001 from 656 to 486 nm, for an Abbe number of 14.3, which doesn't count, since the crystal absorbs at or near those wavelengths.", "Sunlight (AM1.5G) offers 3.9 mA/cm² above the band gap of 2.71 eV, of which a film 500 nm thick on a mirror, with no reflection at its front, absorbs 2.6. With only the radiative loss of a perfect absorber with that gap, a film's efficiency would be 5.8%.", "Without the coupling, by the same functional and shift, absorption would reach 1 per μm at 3.07 eV, which is 0.12 eV above its band gap of 2.95 eV; the spread between polarisations would be 0.19 eV; the index at 589 nm would be 2.42; the Abbe number would be 15.6; a film's efficiency would be 4.0%."]}, "run_times": {"this_property": ["r²SCAN single point, 2 runs (4 atoms): 6 s (144 k-points) and 7 s (405 k-points) on 4 vCPUs (AMD EPYC).", "r²SCAN single point with band energies, 2 runs (4 atoms, 144 k-points): 5 s (bands at 3 k-points) and 7 s (bands at 69 k-points) on 4 vCPUs (AMD EPYC).", "HSE06 single point with band energies (4 atoms, 144 k-points, bands at 1 k-point): 17 s on 16 vCPUs (AMD EPYC).", "r²SCAN+SOC single point with band energies (4 atoms, 144 k-points, with a search for the band edges over many further k-points): 7 s on 16 vCPUs (AMD EPYC).", "r²SCAN+SOC single point with independent-particle optics (4 atoms, 196 k-points, 24,500-point k-mesh for the optics, 40 empty bands): 11 min on 32 vCPUs (AMD EPYC).", "r²SCAN single point with independent-particle optics (4 atoms, 196 k-points, 24,500-point k-mesh for the optics, 20 empty bands): 1.8 min on 16 vCPUs (AMD EPYC).", "r²SCAN single point with independent-particle optics (4 atoms, 196 k-points, 20 empty bands): 2.9 min on 4 vCPUs (AMD EPYC).", "Together these used 6.5 vCPU-hours."]}}